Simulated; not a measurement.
{"formula": "CuRuO(AsO4)", "space_group": "P-1", "property": "effective masses", "method": {"name": "r²SCAN without spin–orbit coupling or phonons, as the bare bands' conductivity masses, averaged over each edge's carriers at 300 K", "program": "The DFT code and BoltzTraP2 26.3.1", "known_error": "We have no test on magnets or on bands as narrow as its holes', whose masses depend strongly on the functional, and whose real carriers often hop as small polarons."}, "notes": ["A carrier's mass is the harmonic mean over directions.", "The distance to the next band is the least at one k-point, among the states within 0.1 eV of the edge.", "The moments are held in their order, which a real crystal may have lost at 300 K. Another order, even of nearly the same energy, can halve or double a heavy mass.", "Values are capped at 50 mₑ. A heavier mass is only rough, and the interpolation's noise can make it far too light.", "The remaining notes are on the crystal's structure and ground state.", "r²SCAN binds monovalent Cu in oxides too weakly against divalent Cu and the metal, by about 0.1 eV for each Cu atom in our test against measurement. So it makes Cu₂O unstable against CuO and Cu, though the real one is stable.", "r²SCAN can choose the wrong magnetic order, or give one to a crystal that really has none."], "caution": "Some of these results are doubtful; see the notes after them.", "values": {"electron_mass_mₑ": 2.0, "electron_masses_by_direction_mₑ": {"at 9° from [01−1]": 1.1, "at 8° from [011]": 1.9, "at 5° from the normal to the bc plane": 14}, "electron_density_of_states_mass_mₑ": 2.2, "effective_density_of_conduction_states_at_300_K_per_cm3": 8.3e+19, "distance_to_the_next_conduction_band_of_its_spin_eV": 0.42, "hole_mass_mₑ": 4.0, "hole_masses_by_direction_mₑ": {"at 9° from c": 1.5, "at 5° from b": 14, "normal to the bc plane": "over 50"}, "hole_density_of_states_mass_mₑ": 8.9, "effective_density_of_valence_states_at_300_K_per_cm3": 6.7e+20, "distance_to_the_next_valence_band_of_its_spin_eV": 0.07}, "structure": {"cell": {"a": 5.203, "b": 5.445, "c": 7.129, "alpha": 104.15, "beta": 101.48, "gamma": 107.72}, "sites": [["Cu", "2i", 0.3466, 0.7347, 0.2732], ["Ru", "1a", 0, 0, 0], ["Ru", "1b", 0, 0, 0.5], ["As", "2i", 0.3107, 0.6706, 0.7647], ["O", "2i", 0.0051, 0.6288, 0.8314], ["O", "2i", 0.1009, 0.9269, 0.2489], ["O", "2i", 0.3245, 0.8763, 0.6161], ["O", "2i", 0.3257, 0.3726, 0.6262], ["O", "2i", 0.414, 0.2152, 0.0254]], "relaxed_in": "r²SCAN", "starting_structure": "a calculated one from the Alexandria database"}, "ground_state": {"method": "r²SCAN", "program": "dft", "energy_above_hull_meV_per_atom": 51, "magnetic_order": "antiferromagnetic", "kind_of_order_is_decided_in_this_method": false}, "notes_on_the_results": {"notes": ["Holes: 1.51 mₑ at 9° from c, 14.0 at 5° from b and 160 normal to the bc plane, with a harmonic mean of 4.05. Their density-of-states mass, with all bands and valleys, is 8.90 mₑ. At the edge's own wavevector, the next band of its spin lies 0.19 eV lower. Among the states within 0.1 eV of the edge, that vertical distance falls to about 0.07 eV.", "The gap of these bands, 0.16 eV, is well under HSE06's, 1.40, but HSE06 can overstate the gaps of such compounds, so either may be the nearer.", "The real crystal may be a metal, without these band edges.", "The magnetic cell is twice as large as the crystal's primitive cell. That folds the bands, so the next band can be the same one, brought from another wavevector.", "The remaining notes are on the crystal's structure and ground state.", "The crystal's relaxation moved far from the starting structure.", "The crystal's relaxation began in space group C2/c with 16 atoms in the primitive cell, and didn't keep that symmetry.", "The magnetic order is undecided, since the lowest states are too close to rank with confidence.", "Without a U, the gap in r²SCAN of a compound with moments on an open d shell can be several times too narrow.", "The ground state leaves out spin–orbit coupling, which is strong on Ru, and can change or remove the moments, and with them the order and any gap."]}, "run_times": {"this_property": ["r²SCAN single point with band energies, 5 runs (32 atoms, 120 k-points, spin-polarised): from 75 s (bands at 82 k-points) to 4.9 min (bands at 320 k-points) on 16 vCPUs (Intel Xeon), summing to 17 min.", "r²SCAN single point with band energies (32 atoms, 120 k-points, bands at 1 k-point, spin-polarised): 3.7 min on 4 vCPUs (Intel Xeon).", "BoltzTraP2, band interpolation and Boltzmann transport (32 atoms, 16 bands, 616 irreducible k-points): 14 s on 4 vCPUs (AMD EPYC).", "Together these used 4.8 vCPU-hours."]}}